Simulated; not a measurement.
{"formula": "BiMg2IrO8", "space_group": "Cmmm", "property": "lattice thermal conductivity", "of": {"temperature_K": 300}, "method": {"name": "the phonons' Boltzmann equation with three-phonon, four-phonon and isotope scattering but none by electrons, and wave-like tunnelling between branches, on forces from r²SCAN", "program": "The DFT code, phono3py 4.13 and FourPhonon 1.3, with our own scripts for the force constants", "known_error": "In our test on six metals, against the lattice's part in published calculations that have the electrons' scattering, three came within 15% and three were about 2 to 4 times too high, and four carbides and nitrides that we checked for their high values were 4 to 9 times too high."}, "notes": ["The conductivity is a mean over directions, for the perfect lattice as it is at 0 K, whether or not that survives to this temperature.", "The force constants were fitted to the forces in 118 randomly displaced supercells, without the long-range forces of Born charges, which need a gap.", "In r²SCAN the crystal has no gap, or one of under 0.1 eV. Heat that electrons carry, which is most of a good metal's, is left out, and so is their scattering of phonons. In our test, InAs, InSb and black phosphorus, whose calculated gaps are under 0.1 eV, came within 13% of their measured conductivities. Cu, TiC and θ-TaN came within 15% of the lattice's part in published calculations that have that scattering, but W was 4 times as high. Al was about 2 to 3.5 times as high as published even without it. TiN, HfN, TaC and NbC, which were checked for their high values, were 4 to 9 times as high as published lattice parts.", "The strongest bonds set the cubic forces' share, which says little of a loosely held atom.", "The carriers' medians are weighted by the heat that each mode carries, and that of the free path needn't be the product of the other two. These medians follow whichever modes still carry the heat, so more scattering can raise them.", "The carriers' speed along a direction is only its part that way, and the figures that name no direction are of the mean.", "Branches are counted from the lowest at each wavevector.", "The phonons' mesh has 686 wavevectors, and a listed mode's share of the heat is that of all its equivalent wavevectors together. The modes nearest Γ also stand for the longer waves that the mesh misses, so their shares, and those of the lowest frequencies, depend on the mesh.", "Tunnelling between branches is in the conductivity, and is left out of the shares of the heat and of the medians.", "The grains' walls are taken to scatter every phonon. The values by axis within one grain include tunnelling.", "The crystal is taken as perfectly ordered, and any mixing of its elements on one kind of site, as in a solid solution, would usually lower the conductivity, and greatly if their masses differ widely.", "The heat capacity and the diffusivity too are the vibrations' alone.", "The supercells' electrons are smeared by 0.2 eV, which weakens any anomaly that comes from the Fermi surface.", "Wavevectors q are in the reciprocal axes of the conventional cell.", "The vibrations are calculated without spin–orbit coupling, which can shift them with such heavy atoms."], "caution": "The crystal's structure or ground state is in some doubt; see the notes after the results.", "structure": {"cell": {"a": 6.496, "b": 6.665, "c": 6.417}, "sites": [["Bi", "2a", 0, 0, 0], ["Mg", "4l", 0, 0.5, 0.2494], ["Ir", "2d", 0, 0, 0.5], ["O", "4g", 0.3101, 0, 0], ["O", "4h", 0.2791, 0, 0.5], ["O", "8n", 0, 0.1932, 0.2766]], "relaxed_in": "r²SCAN", "starting_structure": "a calculated one from the Alexandria database"}, "values": {"conductivity_W_per_m_K": 13, "conductivity_by_axis_W_per_m_K": {"a": 10, "b": 8.8, "c": 19}, "isotopically_pure_conductivity_W_per_m_K": 13, "conductivity_in_100_nm_grains_W_per_m_K": 7.5, "conductivity_by_axis_within_one_100_nm_grain_W_per_m_K": {"a": 6.3, "b": 5.0, "c": 11}, "frequency_below_which_heat_is_carried_in_100_nm_grains_cm-1": {"50%": 82, "90%": 210}, "percent_of_heat_by_the_lowest_three_branches_in_100_nm_grains": 65, "lattice_thermal_diffusivity_mm2_per_s": 4.8, "isochoric_heat_capacity_MJ_per_m3_K": 2.67, "heat_carriers": {"median_free_path_nm": 60, "median_speed_km_per_s": 3.0, "median_lifetime_ps": 17, "percent_of_heat_capacity_that_carries_half_the_heat": 1.2}, "heat_carriers_along_the_best_direction": {"median_speed_km_per_s": 3.1, "median_lifetime_ps": 16, "percent_of_heat_capacity_that_carries_half_the_heat": 0.71}, "heat_carriers_along_the_worst_direction": {"median_speed_km_per_s": 1.9, "median_lifetime_ps": 21, "percent_of_heat_capacity_that_carries_half_the_heat": 0.42}, "frequency_below_which_heat_is_carried_cm-1": {"50%": 66, "90%": 163}, "percent_of_heat_by_frequency_cm-1": {"0 to 25": 11, "25 to 50": 19, "50 to 75": 27, "75 to 100": 16, "100 to 125": 12, "125 to 150": 4, "150 to 175": 2, "175 to 200": 2, "200 to 225": 2, "over 225": 5}, "percent_of_heat_by_branch": {"1": 29, "2": 26, "3": 23, "4": 7, "5": 5, "6": 1, "7 to 36": 10}, "modes_that_carry_the_most_heat": [{"branch": 1, "at": "q = (0, 0, 1/7)", "equivalent_wavevectors": 2, "frequency_cm-1": 24, "speed_km_per_s": 3.1, "lifetime_ps": 290, "percent_of_heat": 3.7}, {"branch": 3, "at": "q = (0, 0, 1/7)", "equivalent_wavevectors": 2, "frequency_cm-1": 51, "speed_km_per_s": 6.8, "lifetime_ps": 59, "percent_of_heat": 3.5}, {"branch": 1, "at": "q = (1/7, 0, 1/7)", "equivalent_wavevectors": 4, "frequency_cm-1": 28, "speed_km_per_s": 2.8, "lifetime_ps": 170, "percent_of_heat": 2.9}, {"branch": 2, "at": "q = (0, 1/7, 0)", "equivalent_wavevectors": 2, "frequency_cm-1": 22, "speed_km_per_s": 3.0, "lifetime_ps": 260, "percent_of_heat": 2.8}, {"branch": 3, "at": "q = (0, 1/7, 1/7)", "equivalent_wavevectors": 4, "frequency_cm-1": 61, "speed_km_per_s": 5.6, "lifetime_ps": 32, "percent_of_heat": 2.1}, {"branch": 1, "at": "q = (1/7, 0, 0)", "equivalent_wavevectors": 2, "frequency_cm-1": 15, "speed_km_per_s": 2.0, "lifetime_ps": 360, "percent_of_heat": 1.8}, {"branch": 1, "at": "q = (1/7, 1/7, 1/7)", "equivalent_wavevectors": 8, "frequency_cm-1": 39, "speed_km_per_s": 3.0, "lifetime_ps": 48, "percent_of_heat": 1.7}, {"branch": 1, "at": "q = (0, 1/7, 0)", "equivalent_wavevectors": 2, "frequency_cm-1": 14, "speed_km_per_s": 1.9, "lifetime_ps": 390, "percent_of_heat": 1.7}], "heat_capacity_weighted_anharmonic_linewidth_percent_of_frequency": 1.5, "cubic_forces_at_classical_thermal_displacements_percent_of_harmonic": 14, "four_phonon_percent_of_heat_carrying_phonons_scattering": 6, "tunnelling_percent_of_conductivity": 2}, "ground_state": {"method": "r²SCAN", "program": "dft", "energy_above_hull_meV_per_atom": 62, "magnetic_order": "none"}, "notes_on_the_results": {"notes": ["The conductivity would be 6% higher without four-phonon scattering, and unchanged in the relaxation-time approximation.", "Our own correction for the longest sound waves, which phono3py's mesh samples poorly, gives 13% of the conductivity.", "By the fitted force constants, the lowest optical mode at Γ is 89 cm⁻¹, moving the atoms mostly along b, with 59% of its kinetic energy on Bi, 28% on Ir and 13% on O; and the lowest mode of the waves that double the cell, at q = (1, 0, 1/2), is 43 cm⁻¹, moving the atoms mostly along b, with 88% of its kinetic energy on Bi. A mode can be low because its atoms are heavy, so these shares needn't show which atom is held most loosely.", "A separate calculation of its harmonic spectrum, by frozen waves, found no imaginary mode at its own wavevectors.", "The remaining notes are on the crystal's structure and ground state.", "The ground state's bands, in r²SCAN, touch or overlap only slightly, and that functional can close a real gap."]}, "run_times": {"this_property": ["Drawing of randomly displaced supercells: 2 s on 4 vCPUs (AMD EPYC).", "r²SCAN single point, 122 runs: from 10 s (36 atoms, 36 k-points) to 55 s (60 atoms, 80 k-points) on 16 vCPUs, summing to 45 min.", "phono3py and FourPhonon, phonon Boltzmann transport with three-phonon scattering and randomly sampled four-phonon processes, after a fit of force constants to given forces (12 atoms, 686 three-phonon q-points): 3.6 min on 16 vCPUs (AMD EPYC).", "Together these used 13 vCPU-hours."]}}